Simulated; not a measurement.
{"formula": "Hf5Rh4Zn", "space_group": "P4/mmm", "property": "electric field gradients and quadrupole couplings", "method": {"name": "r²SCAN", "program": "dft", "known_error": "In our tests on 74 crystals, 83 quadrupole couplings of various elements lay typically 10% from the measured ones, and within 25% four times in five, though small ones can be far off."}, "notes": ["The gradients are for atoms at rest. Vzz is the tensor's principal value of largest size. A coupling is the size of eQVzz/h, for the isotope's tabulated quadrupole moment Q (Stone, IAEA, INDC(NDS)-0833, 2021). A site's number counts its element's sites in the structure's order.", "Spin–orbit coupling is left out, which can move the gradients at and beside Hf. In our tests it moved some heavy elements' by next to nothing, and Bi's in Bi₂Se₃ by over half."], "structure": {"cell": {"a": 3.31, "c": 15.788}, "sites": [["Hf", "1a", 0, 0, 0], ["Hf", "2g", 0, 0, 0.1994], ["Hf", "2g", 0, 0, 0.3974], ["Rh", "2h", 0.5, 0.5, 0.0988], ["Rh", "2h", 0.5, 0.5, 0.2982], ["Zn", "1d", 0.5, 0.5, 0.5]], "relaxed_in": "r²SCAN", "starting_structure": "a calculated one from the Alexandria database"}, "values": {"sites": {"Hf1": {"Vzz_1e21_V_per_m2": 4.71, "asymmetry": 0.0, "isotope": "177Hf", "quadrupole_coupling_size_MHz": 384, "highest_NQR_line_MHz": 82.2}, "Hf2": {"Vzz_1e21_V_per_m2": 3.51, "asymmetry": 0.0, "isotope": "177Hf", "quadrupole_coupling_size_MHz": 286, "highest_NQR_line_MHz": 61.3}, "Hf3": {"Vzz_1e21_V_per_m2": -0.58, "asymmetry": 0.0, "isotope": "177Hf", "quadrupole_coupling_size_MHz": 47.1, "highest_NQR_line_MHz": 10.1}, "Rh1": {"Vzz_1e21_V_per_m2": -1.91, "asymmetry": 0.0}, "Rh2": {"Vzz_1e21_V_per_m2": -3.25, "asymmetry": 0.0}, "Zn": {"Vzz_1e21_V_per_m2": 2.27, "asymmetry": 0.0, "Vzz_axis": "along c (towards a neighbouring Rh)", "isotope": "67Zn", "quadrupole_coupling_size_MHz": 6.71, "highest_NQR_line_MHz": 2.01}}}, "ground_state": {"method": "r²SCAN", "program": "dft", "energy_above_hull_meV_per_atom": 52, "magnetic_order": "none"}, "notes_on_the_results": {"notes": ["At Hf1, Hf2, Hf3, Rh1 and Rh2, a coarser mesh of k-points may change the gradient by up to a quarter, or by 0.04 × 10²¹ V/m² where it is small."]}, "run_times": {"this_property": ["r²SCAN single point with electric field gradients, 2 runs (10 atoms): 14 s (1,176 k-points) and 28 s (2,352 k-points) on 16 vCPUs (AMD EPYC)."]}}